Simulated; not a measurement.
{"material": "amorphous C₈₃Si₁₀N₇ at 3.096 g/cm³", "nominal_atomic_percent": {"C": 83.0, "N": 7.0, "Si": 10.0}, "how_its_cells_were_made": "Learned potentials (NEPs) cooled 6 melts of about 100 atoms (starting temperature 4800 to 5400 K) at 12 to 720 K/ps, at the stated density. Of several coolings of each, the amorphous one of lowest energy was annealed by the learned potential PET-MAD. The amorphous ones were 6 from NEP89. VASP, in r²SCAN+rVV10 without spin, then relaxed each glass's atoms at 0 K. Springs hindered gas molecules from forming while it was hot. The density is an input. So fast a quench leaves far more dangling bonds than a real film has, and the composition may really crystallise or unmix.", "cell": "Number 2 of 6. One cell's values scatter about the glass's.", "atoms_in_the_cell": {"C": 84, "N": 8, "Si": 10}, "structure": {"method": "A learned potential's quench, last relaxed in r²SCAN+rVV10 by our DFT code.", "cubic_cell_side_angstrom": 9.093, "positions_angstrom": {"C": [[3.29, 5.81, 0.24], [1.69, 1.47, 3.57], [6.99, 3.77, 4.36], [5.17, 0.98, 3.25], [6.73, 2.88, 5.65], [7.87, 1.59, 8.34], [1.48, 5.44, 7.05], [4.89, 6.88, 2.39], [7.59, 3.45, 1.13], [8.78, 1.25, 1.99], [6.23, 3.3, 1.87], [3.21, 8.44, 6.34], [5.22, 2.02, 7.6], [7.97, 3.85, 7.76], [1.44, 4.33, 7.79], [8.11, 3.09, 6.47], [0.7, 2.98, 0.52], [7.2, 5.96, 3.04], [3.75, 7.8, 1.67], [8.81, 2.67, 1.49], [5.57, 5.49, 6.15], [6.95, 8.49, 2.22], [3.69, 4.53, 7.2], [6.91, 1.5, 5.01], [2.99, 6.41, 5.06], [1.48, 4.85, 3.24], [1.7, 5.44, 2.06], [0.43, 6.13, 1.74], [8.49, 7.13, 5.32], [5.32, 4.47, 1.49], [8.62, 5.64, 2.77], [3.21, 7.24, 0.37], [6.16, 3.05, 3.33], [8.44, 1.32, 4.88], [5.5, 3.0, 6.46], [8.52, 0.26, 3.87], [7.56, 0.7, 2.77], [4.67, 3.07, 3.73], [5.53, 2.18, 1.1], [5.98, 5.83, 1.9], [5.75, 7.89, 2.99], [9.0, 0.94, 6.18], [0.33, 3.99, 8.62], [5.28, 4.38, 9.07], [3.9, 4.37, 1.98], [6.5, 1.58, 3.53], [4.99, 8.78, 3.9], [1.37, 8.42, 2.35], [3.37, 8.7, 3.96], [0.5, 7.6, 1.31], [3.0, 7.8, 5.11], [2.31, 3.87, 3.89], [2.96, 1.11, 4.24], [2.8, 1.57, 5.71], [0.3, 7.57, 6.33], [7.86, 8.08, 4.41], [2.79, 2.28, 8.48], [8.46, 1.83, 7.05], [4.91, 4.21, 6.49], [2.63, 3.43, 7.53], [7.97, 5.86, 5.42], [3.72, 4.08, 3.37], [2.36, 4.01, 5.34], [2.7, 8.23, 2.64], [3.99, 7.91, 8.45], [0.7, 0.51, 3.0], [7.12, 7.44, 3.29], [0.67, 6.61, 7.39], [2.91, 5.12, 1.38], [7.25, 2.93, 8.74], [3.28, 0.71, 6.65], [0.41, 8.86, 6.76], [1.81, 2.06, 0.32], [6.69, 6.24, 0.68], [2.61, 5.33, 6.07], [4.19, 1.85, 3.84], [6.12, 5.59, 8.65], [2.52, 2.91, 6.09], [5.68, 2.83, 8.81], [4.97, 1.09, 1.74], [3.83, 1.3, 7.94], [6.95, 5.32, 4.38], [4.16, 5.19, 8.43], [4.38, 0.15, 8.82]], "N": [[0.19, 4.85, 3.62], [5.67, 5.82, 4.79], [4.26, 0.11, 1.14], [0.95, 9.04, 8.04], [8.49, 6.43, 8.13], [1.36, 2.72, 3.66], [3.49, 7.52, 7.24], [6.13, 8.22, 6.89]], "Si": [[7.56, 7.91, 0.57], [8.8, 3.23, 4.58], [1.43, 7.61, 8.81], [5.16, 6.82, 7.35], [0.28, 1.0, 0.16], [6.32, 0.37, 8.16], [4.24, 5.88, 3.87], [7.33, 5.5, 7.1], [6.29, 8.86, 5.34], [8.39, 5.23, 0.42]]}}, "density": {"method": "It's an input.", "g_per_cm3": 3.1}, "pressure": {"method": "The static pressure at that density, in r²SCAN+rVV10 by our DFT code.", "known_error": "It was within 1.5 GPa of VASP's in 19 films. It depends on the quench, and isn't a prediction of a deposited film's stress.", "caution": "Some of these results are doubtful; see the notes after them.", "gpa": 13.3, "notes_on_the_results": {"caution": ["At this density the quenched network is strongly compressed, so the values below aren't those of a film that is free of stress."]}}, "thermal_conductivity": {"method": "Calculated by the harmonic theory of Allen and Feldman, in r²SCAN+rVV10 without spin, by our plane-wave PAW DFT code. That relaxed the cell's atoms again at its volume, to 0.003 eV/Å, and found its force constants by perturbation theory, at 500 eV and the k-point (¼, ¼, ¼). They were interpolated to 4×4×4 wavevectors. The long-ranged forces of the Born charges are left out in this cell, where the filled and empty levels at that k-point, which may be a defect's, lie within 0.5 eV, and the levels there are smeared by 0.05 eV. A mode's diffusivity sums its couplings to the others by the heat flux, and we gave that sum's delta function a Gaussian's standard deviation of 2.6 meV, which is four spacings of the lower half of the modes. The modes have Bose–Einstein statistics, and the structure is frozen at every temperature. Anharmonicity, the long free paths of sound waves, any electrons' heat and a film's interfaces are left out.", "known_error": "It failed its check, and can read far too low. For 17 films of silicon nitride, silicon and carbon at room temperature, it gave a median 0.7 of the measured value, and 0.4 to 1.0 for eight in ten. It told them apart no better than one constant does. Hydrogenated silicon came out at a third of the measured value, and a bulk diamond-like carbon at under a tenth. Three carbon films read 0.8 to 1.5 at room temperature, and 0.4 to 0.9 at 100 K.", "cautions": ["Some of these results are doubtful; see the notes after them."], "at_300_k_w_per_m_k": 1.62, "along_x_y_and_z_at_300_k_w_per_m_k": [1.42, 1.8, 1.65], "by_temperature_w_per_m_k": {"100 K": 0.42, "150 K": 0.762, "200 K": 1.09, "250 K": 1.38, "300 K": 1.62, "400 K": 1.98, "500 K": 2.22, "600 K": 2.37}, "notes_on_the_results": {"cautions": ["In this cell, halving or doubling the Gaussian changes the value at 300 K by 10%.", "In this cell, halving or doubling the Gaussian changes the value at 100 K by 32%."]}}, "run_times": ["r²SCAN+rVV10 relaxation, perturbation theory and Allen–Feldman sums in our DFT code (102 atoms): 337 s on 16 vCPUs (AMD EPYC)."]}